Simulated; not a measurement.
{"formula": "MnCu2Au2", "space_group": "C2/m", "property": "orbital make-up of the electronic states", "method": {"name": "r²SCAN, with Löwdin's projections of the states", "program": "our DFT code", "known_error": "In our tests on 61 crystals, our DFT code and VASP agreed within 0.05 eV on a centre and 1 point on a share nine times in ten, but another choice of orbitals often changes a share by 10 to 60% of itself, and typically moves a centre by 0.1 eV, or by 0.3 for an early metal's d and 0.7 for a metal's p."}, "notes": ["Our DFT code projects the states on free atoms' orbitals, made orthogonal by Löwdin's method, and our own script averages over energy, so counts and shares are approximate.", "A shell's centre is the mean energy of the middle 80% of its filled states, over all its element's atoms, and its marks are the means around their 10% and 90% points. Its count includes its share of the bonds, so a formally empty shell has one too.", "Energies are from the Fermi level, and states are counted down to −12 eV. A shell may have gaps between its marks, so its centre is a mean and needn't be a level. Weight in a distant band can pull a mark far out, and the centre too.", "Densities of states are of both spins, and are converged to about 5%, except beside narrow peaks and in dips. Those at the Fermi level are averaged over about 0.1 eV, so beside a steep edge they take in its tail.", "These states are calculated without spin–orbit coupling, which would split Au 5d.", "The remaining notes are on the crystal's structure and ground state.", "r²SCAN can give a metal moments that are too large, or that the real one lacks, and can choose the wrong order."], "caution": "Some of these results are doubtful; see the notes after them.", "values": {"filled_shells": {"Mn 3d": {"electrons_per_atom": 5.5, "centre_eV": -3.28, "lower_mark_eV": -5.5, "upper_mark_eV": -1.6}, "Cu 3d": {"electrons_per_atom": 9.8, "centre_eV": -2.72, "lower_mark_eV": -4.3, "upper_mark_eV": -1.9}, "Au 5d": {"electrons_per_atom": 9.7, "centre_eV": -5.09, "lower_mark_eV": -6.6, "upper_mark_eV": -2.6}}, "states_at_the_fermi_level_per_eV_per_atom": 0.3, "mean_states_per_eV_per_atom_in_ranges_from_the_fermi_level": {"−1.5 to 0 eV": 0.35, "−0.3 to 0 eV": 0.31, "0 to 0.3 eV": 0.29, "0 to 1.5 eV": 0.34}, "shares_at_the_fermi_level_percent": {"Mn 3d": 22, "Cu 3d": 11, "Au 5d": 9, "the rest": 59}, "states_at_the_fermi_level_per_eV_per_atom_of_its_element": {"Mn 3d": 0.32, "Cu 3d": 0.08, "Au 5d": 0.064}}, "structure": {"cell": {"a": 8.663, "b": 3.85, "c": 6.163, "beta": 134.56}, "sites": [["Mn", "2a", 0, 0, 0], ["Cu", "4i", 0.1972, 0, 0.5929], ["Au", "4i", 0.4117, 0, 0.2053]], "relaxed_in": "r²SCAN", "starting_structure": "a calculated one from the Alexandria database"}, "ground_state": {"method": "r²SCAN", "program": "our DFT code", "energy_above_hull_meV_per_atom": 35, "magnetic_order": "ferromagnetic"}, "notes_on_the_results": {"notes": ["Within 1.5 eV of the Fermi level the density of states, per eV and atom and averaged over about 0.1 eV, is highest (0.62) at +1.45 eV. Within 1.5 eV of the Fermi level it is lowest (0.23) at +0.65 eV.", "The rest of the states lies in shells that aren't named, such as most elements' outer s, or in no orbital, as between the atoms. At the Fermi level it is so large that the named shells are a poor description. Most metals' empty p shells aren't projected on, so their neighbours' counts and shares take in part of that weight."]}, "run_times": {"this_property": ["Our DFT code, r²SCAN single point with density of states (5 atoms, 11×11×11 k-mesh, 20×20×20 k-mesh for the density of states, spin-polarised): 1.7 min on 16 vCPUs (AMD EPYC)."]}}